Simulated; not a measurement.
{"formula": "C6H18O6OsP3S6", "space_group": "C2/c", "property": "electric field gradients and quadrupole couplings", "method": {"name": "r²SCAN+rVV10", "program": "dft", "known_error": "These runs use the DFT code's usual PAW data, as the ground state did."}, "notes": ["The gradients are for atoms at rest. Vzz is the tensor's principal value of largest size. A coupling is the size of eQVzz/h, for the isotope's tabulated quadrupole moment Q (Stone, IAEA, INDC(NDS)-0833, 2021). A site's number counts its element's sites in the structure's order.", "Spin–orbit coupling is left out, which can move the gradients at and beside Os. In our tests it moved some heavy elements' by next to nothing, and Bi's in Bi₂Se₃ by over half.", "We haven't compared a gradient at Os with measurement, so the known error doesn't cover it.", "The gradients are those of the magnetic state, whose order, uneven filling of the orbitals or slight distortion can give a site a gradient or an asymmetry that the structure's symmetry forbids. Where it makes a site's atoms differ, the largest is given. An NQR line leaves out the hyperfine field of that order, which would split it.", "Our tests had no ²H. Where water or a CH₃, NH₃ or NH₄ group turns, a measured coupling is an average, and can be far smaller.", "The gradient at Os depends on how its open d shell is filled, which spin–orbit coupling, left out here, can change. In our tests on four salts of Fe with nearly degenerate d orbitals, the splittings were mostly 1.6 to 3 times too large.", "The remaining notes are on the crystal's structure and ground state.", "Without a U, the gap in r²SCAN+rVV10 of a compound with moments on an open d shell can be several times too narrow.", "The magnetic orders were compared without spin–orbit coupling, which is strong on Os, and can change which is lowest.", "r²SCAN+rVV10 can choose the wrong magnetic order, or give one to a crystal that really has none."], "caution": "Some of these results are doubtful; see the notes after them.", "values": {"sites": {"Os": {"Vzz_1e21_V_per_m2": -29.9, "asymmetry": 0.07, "Vzz_axis": "at 49° to its shortest bond (to S)", "isotope": "189Os", "quadrupole_coupling_size_MHz": 621, "highest_NQR_line_MHz": 311}, "H1": {"Vzz_1e21_V_per_m2": 2.59, "asymmetry": 0.11, "isotope": "2H", "quadrupole_coupling_size_MHz": 0.179, "highest_NQR_line_MHz": 0.139}, "H2": {"Vzz_1e21_V_per_m2": 2.58, "asymmetry": 0.11, "isotope": "2H", "quadrupole_coupling_size_MHz": 0.179, "highest_NQR_line_MHz": 0.139}, "H3": {"Vzz_1e21_V_per_m2": 2.58, "asymmetry": 0.1, "isotope": "2H", "quadrupole_coupling_size_MHz": 0.178, "highest_NQR_line_MHz": 0.138}, "H4": {"Vzz_1e21_V_per_m2": 2.68, "asymmetry": 0.1, "isotope": "2H", "quadrupole_coupling_size_MHz": 0.185, "highest_NQR_line_MHz": 0.143}, "H5": {"Vzz_1e21_V_per_m2": 2.63, "asymmetry": 0.09, "isotope": "2H", "quadrupole_coupling_size_MHz": 0.182, "highest_NQR_line_MHz": 0.14}, "H6": {"Vzz_1e21_V_per_m2": 2.65, "asymmetry": 0.11, "isotope": "2H", "quadrupole_coupling_size_MHz": 0.183, "highest_NQR_line_MHz": 0.142}, "H7": {"Vzz_1e21_V_per_m2": 2.6, "asymmetry": 0.1, "isotope": "2H", "quadrupole_coupling_size_MHz": 0.18, "highest_NQR_line_MHz": 0.139}, "H8": {"Vzz_1e21_V_per_m2": 2.62, "asymmetry": 0.1, "isotope": "2H", "quadrupole_coupling_size_MHz": 0.181, "highest_NQR_line_MHz": 0.14}, "H9": {"Vzz_1e21_V_per_m2": 2.61, "asymmetry": 0.1, "isotope": "2H", "quadrupole_coupling_size_MHz": 0.18, "highest_NQR_line_MHz": 0.14}, "C1": {"Vzz_1e21_V_per_m2": 5.54, "asymmetry": 0.05}, "C2": {"Vzz_1e21_V_per_m2": 5.42, "asymmetry": 0.04}, "C3": {"Vzz_1e21_V_per_m2": 5.43, "asymmetry": 0.03}, "P1": {"Vzz_1e21_V_per_m2": 1.73, "asymmetry": 0.94}, "P2": {"Vzz_1e21_V_per_m2": -2.42, "asymmetry": 0.27}, "O1": {"Vzz_1e21_V_per_m2": 14.5, "asymmetry": 0.72, "isotope": "17O", "quadrupole_coupling_size_MHz": 8.99, "highest_NQR_line_MHz": 2.49}, "O2": {"Vzz_1e21_V_per_m2": 15.0, "asymmetry": 0.69, "isotope": "17O", "quadrupole_coupling_size_MHz": 9.29, "highest_NQR_line_MHz": 2.59}, "O3": {"Vzz_1e21_V_per_m2": 14.9, "asymmetry": 0.7, "isotope": "17O", "quadrupole_coupling_size_MHz": 9.23, "highest_NQR_line_MHz": 2.57}, "S1": {"Vzz_1e21_V_per_m2": 15.8, "asymmetry": 0.63, "isotope": "33S", "quadrupole_coupling_size_MHz": 26.5, "highest_NQR_line_MHz": 14.1}, "S2": {"Vzz_1e21_V_per_m2": 14.8, "asymmetry": 0.8, "isotope": "33S", "quadrupole_coupling_size_MHz": 24.9, "highest_NQR_line_MHz": 13.7}, "S3": {"Vzz_1e21_V_per_m2": 15.7, "asymmetry": 0.79, "isotope": "33S", "quadrupole_coupling_size_MHz": 26.3, "highest_NQR_line_MHz": 14.4}}}, "structure": {"cell": {"a": 13.821, "b": 11.011, "c": 12.541, "beta": 96.17}, "sites": [["Os", "4e", 0, 0.1589, 0.25], ["H", "8f", 0.0847, 0.1351, 0.9932], ["H", "8f", 0.0799, 0.4002, 0.4527], ["H", "8f", 0.0818, 0.1969, 0.8609], ["H", "8f", 0.1073, 0.2985, 0.6627], ["H", "8f", 0.1002, 0.4457, 0.992], ["H", "8f", 0.1618, 0.2599, 0.9687], ["H", "8f", 0.181, 0.4815, 0.4098], ["H", "8f", 0.2087, 0.3039, 0.764], ["H", "8f", 0.2225, 0.2388, 0.6358], ["C", "8f", 0.1059, 0.4885, 0.4284], ["C", "8f", 0.1277, 0.1773, 0.9353], ["C", "8f", 0.1858, 0.3087, 0.6781], ["P", "4e", 0, 0.4374, 0.25], ["P", "8f", 0.1836, 0.0252, 0.3519], ["O", "8f", 0.046, 0.4666, 0.8347], ["O", "8f", 0.2066, 0.0977, 0.915], ["O", "8f", 0.2076, 0.4273, 0.6377], ["S", "8f", 0.0949, 0.3204, 0.1932], ["S", "8f", 0.0904, 0.1316, 0.4225], ["S", "8f", 0.1203, 0.0059, 0.2021]], "relaxed_in": "r²SCAN+rVV10", "starting_structure": "a measured one from the Crystallography Open Database"}, "ground_state": {"method": "r²SCAN+rVV10", "program": "dft", "energy_above_hull_meV_per_atom": 163, "magnetic_order": "ferromagnetic", "kind_of_order_is_decided_in_this_method": false}, "notes_on_the_results": {"notes": ["By Löwdin's projections in the DFT code, Os's d orbitals hold 6.89 electrons, and dxy + dx²−y² − (dxz + dyz)/2 − dz² is −0.56, with z along the axis of Vzz. These counts move charge from anions to cations, so they compare only between sites with like neighbours, and to about 0.03 electron. A positive imbalance makes Vzz more positive, but uneven p orbitals, which aren't counted, often outweigh it.", "Where the asymmetry is near 1, Vzz's sign and axis say little.", "The remaining notes are on the crystal's structure and ground state.", "Its volume ends 7% smaller than in the measured structure from which it began. The calculation leaves out thermal and zero-point expansion.", "The magnetic order is undecided, since the lowest states are too close to rank with confidence. The spins lie 7.2 Å or more apart and hardly couple, so they would be paramagnetic at all but the lowest temperatures."]}, "run_times": {"this_property": ["r²SCAN+rVV10 single point with electric field gradients (80 atoms, 48 k-points, spin-polarised): 80 s on 16 vCPUs (Intel Xeon).", "r²SCAN+rVV10 single point (80 atoms, 48 k-points, spin-polarised): 2.6 min on 16 vCPUs (Intel Xeon).", "Together these used 63 vCPU-minutes."]}}